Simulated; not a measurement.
{"film": "amorphous In–Ga–Zn oxide (In:Ga:Zn = 1:3:6)", "defect": "an oxygen vacancy", "method": "Plane-wave PAW DFT in VASP 6.6.1, with the potentials In_d, Ga_d_GW, Zn, O and H, at 450 eV, in a periodic amorphous cell of about 72 metal atoms, made self-consistent at the one k-point (¼, ¼, ¼). Each run begins with a rough one in PBEsol, which in a charged cell gives a BRMIX warning, as it starts from neutral atoms. Every run is a single point at a structure that r²SCAN relaxed in our DFT code, in a cell that a learned potential had quenched. A defect's structure is a minimum from a search about one site. It needn't be the lowest there, nor its charge the stable one. The cell has one defect for about 100 O, and a uniform background cancels any charge. Its O are matched to the perfect film's by the least movement, which also names any vacant site, and a distance from the defect is from the nearest of that site and its H. r²SCAN and LAK are meta-GGAs, and HSE06 is a screened hybrid. A shift is a core electron's binding energy, as XPS sees it, less its element's mean in the perfect cell. An initial-state shift has no hole, and is that of the depth of r²SCAN's 1s level, for the metals too. A shift with the hole comes from the cost in total energy of taking an electron from one atom's O 1s, In 3d, Ga 2p or Zn 2p shell and out of the cell, while the valence electrons relax, without spin, and the atoms and the other core electrons are held. That cost less the 1s level's depth is set against its mean over eight O, or two atoms of that metal, drawn at random from the perfect cell, and the difference is added to the initial-state shift. A defect's cell is aligned with the perfect one on the levels of the half of the atoms that lie furthest from the defect. The atoms described are any hydroxyl's O, the nearest metal to any H on metal and, where electrons are trapped, the nearby metal or pair of metals whose spheres gain most s electrons in r²SCAN. Beside an H, those must also match the metals that hold the electrons in our DFT code. If that leaves no O or no metal, the most changed one is added, which is that within 4 Å whose 1s level the defect moves most, up or down. In, Ga and Zn count as bonded to O within 2.65, 2.35 and 2.5 Å, and to H within 2.45, 2.2 and 2.25, and H to O within 1.3.", "film's_making": "The film is modelled by 8 cubic, periodic and stoichiometric cells of 154 atoms, with no surface and no hydrogen of their own. A learned potential cooled each from a melt, at 10 K/ps from 1,900 to 700 K, at no pressure. r²SCAN relaxed the cells to zero pressure, though a cube keeps a shear stress of about 1 GPa, and aged them: it put a vacancy (neutral, and +2) or a proton at each O, or a hydride beside each metal atom, relaxed, undid that and relaxed again, and kept any form that was over 0.04 eV lower with no O–O or metal–metal bond. A wider search can still find lower ones. A sputtered or ALD film isn't made so, and its structure may differ.", "known_errors": "An initial-state shift can have the wrong sign beside a defect: in our first 450 or so defects, r²SCAN's hole added 0.4 to 1.0 eV at a hydroxyl, and took 0.3 to 1.0 eV from a metal with trapped electrons, 0.2 ± 0.1 from a hydride's metal and 0.1 ± 0.2 from an O beside a vacancy. Beside a charged defect that was alone, with no free carriers, the shifts would be roughly 0.2 eV higher for each positive charge and lower for each negative one, which can be 100% of them, and that isn't added. The few drawn atoms leave the zero of the shifts with a hole unsure by about 0.04 eV, or 8% of a shift of 0.5 eV. In five defects' cells, a cutoff of 600 eV or four k-points moved r²SCAN's shifts by at most 0.01 eV, or 2% of their mean size. Between gases, such shifts were within about 5% of those of PySCF with all electrons, though each metal had only two or three gases. No larger cell was tried, and no second code has repeated a film.", "lab_check": "Against hydroxyls' measured O 1s shifts in eight crystalline hydroxides and oxyhydroxides, r²SCAN's were 14% (0.16 eV) off on average, mostly too small, which passes our bar of 25%. LAK's and HSE06's were 12% off. In amorphous InGaZnO₄, ZnGa₂O₄ and ZnAl₂O₄, seven separations of O 1s from a metal's line, less the same in that metal's own oxide, were 92% (0.23 eV) off in r²SCAN, which misses that bar, though the sources themselves scatter by 0.1 to 0.3 eV. The shifts of metal–metal bonds in GaSe and InSe had the right sign and were 33% too small, but are too few for a test. No shift at a vacancy or a hydride was checked.", "series": "XPS shifts: oxygen vacancies in amorphous In–Ga–Zn oxide (In:Ga:Zn = 1:3:6)", "cell": {"name": "cell 3, site 127", "atoms_with_no_defect": "In7 Ga21 Zn42 O84", "side_Å": 12.53, "film's_density_g/cm³": 5.44}, "charge": "+2", "metals_about_the_vacant_site_in_the_perfect_film": "InZn2", "atoms_within_4_Å_of_the_defect_or_described_below,_by_their_numbers_in_this_cell,_xyz_in_Å": "the vacant site: 0.00 0.00 0.00; In 2: 1.77 -0.88 1.14; Zn 65: 1.20 1.84 -1.35; O 136: 1.74 -2.02 -0.71; O 139: 0.80 0.93 2.59; O 90: -2.69 0.80 -0.70; Zn 61: 1.01 -1.21 -2.46; Zn 48: -2.31 -0.98 -1.52; O 151: 1.28 2.68 0.32; Zn 53: -2.63 0.95 1.22; O 150: 0.19 -2.60 1.66; O 82: -1.95 -0.50 2.36; Zn 28: -1.64 -2.25 1.47; O 146: -0.82 -1.65 -2.56; Ga 20: 0.24 2.60 1.80; O 93: 2.11 0.48 -2.38; O 96: 3.25 0.38 0.27; O 72: -1.58 2.53 1.75; O 87: -0.30 2.59 -2.36; O 128: -2.45 -2.58 -0.37; Zn 43: 0.71 -3.55 -0.09; Zn 50: -0.60 0.05 3.70; In 1: -2.32 2.64 -1.73", "atoms": [{"line": "O 1s of atom 139", "is": "the most changed O within 4 Å", "neighbours_(and_how_many_O_each_metal_has)": "Ga at 1.93 Å (4 O), Zn at 2.00 Å (4 O), Zn at 2.00 Å (4 O), In at 2.51 Å (5 O)", "from_the_defect_Å": 2.87, "in_the_perfect_film": "Ga at 1.88 Å (4 O), Zn at 1.93 Å (4 O), Zn at 1.96 Å (4 O)", "moved_from_there_Å": 0.26, "initial-state_shift_in_r²SCAN_eV": 0.65, "of_which_the_change_from_the_perfect_film_eV": 0.49, "shift_with_the_hole_eV": {"r²SCAN": 0.35, "LAK": 0.35, "HSE06": 0.37}}, {"line": "In 3d of atom 2", "is": "the most changed metal within 4 Å", "neighbours": "O at 2.01, 2.12, 2.17, 2.40 and 2.51 Å; nearest metal Zn at 3.13 Å", "from_the_defect_Å": 2.28, "in_the_perfect_film": "O at 2.05, 2.06, 2.18, 2.26 and 2.44 Å; nearest metal Zn at 3.09 Å", "moved_from_there_Å": 0.22, "initial-state_shift_in_r²SCAN_eV": 0.9, "of_which_the_change_from_the_perfect_film_eV": 0.78, "shift_with_the_hole_eV": {"r²SCAN": 0.66, "LAK": 0.69, "HSE06": 0.79}}], "other_atoms_within_4_Å": {"columns": "the atom (and its neighbours), its distance from the defect in Å, its initial-state shift in r²SCAN, and the change in that from the perfect film, in eV", "rows": ["Zn 65 (4 O) 2.58 0.46 0.60", "O 136 (In2Zn2) 2.76 0.31 0.42", "O 90 (InZn3) 2.90 0.42 0.12", "Zn 61 (4 O) 2.92 0.03 0.16", "Zn 48 (4 O) 2.94 0.01 0.01", "O 151 (GaZn2) 2.99 -0.27 0.09", "Zn 53 (4 O) 3.05 0.16 0.22", "O 150 (InGaZn2) 3.09 0.35 0.37", "O 82 (GaZn3) 3.10 0.56 0.06", "Zn 28 (4 O) 3.15 0.28 0.10", "O 146 (GaZn2) 3.16 -0.14 0.12", "Ga 20 (4 O) 3.17 -0.23 0.05", "O 93 (Ga2Zn2) 3.21 0.74 0.21", "O 96 (InGaZn) 3.29 0.24 0.33", "O 72 (Ga2Zn) 3.45 -0.03 -0.20", "O 87 (InZn3) 3.52 0.19 -0.01", "O 128 (GaZn3) 3.58 0.39 0.00", "Zn 43 (4 O) 3.62 0.32 0.19", "Zn 50 (4 O) 3.75 -0.03 0.10", "In 1 (5 O) 3.92 -0.22 0.08"]}, "initial-state_shifts_in_r²SCAN_of_the_cell's_83_O": {"mean_change_from_the_perfect_film_of_the_12_within_4_Å_eV": 0.17, "greatest_eV": {"here": 1.04, "at_the_same_sites_in_the_perfect_film": 1.12}, "number_over_+0.8_eV": {"here": 2, "at_the_same_sites_in_the_perfect_film": 1}}, "rough_addition_to_the_shifts_beside_the_defect_if_it_were_alone,_with_no_background_or_free_carriers,_as_a_point_charge_in_the_film's_calculated_static_permittivity_eV": 0.46, "mean_seconds_for_one_hole_on_16_vCPUs,_with_the_last_two_starting_from_r²SCAN's_orbitals": {"the start in PBEsol": 203, "r²SCAN": 273, "LAK": 396, "HSE06": 2230}, "run_times": ["r²SCAN ground state, with core levels and field gradients, in VASP, 2 runs (153 to 154 atoms): 355 to 391 s each on 16 vCPUs (AMD EPYC, Intel Xeon).", "single points with a core hole in r²SCAN, then LAK, then HSE06, in VASP, 2 runs (153 atoms): 2,651 to 3,555 s each on 16 vCPUs (AMD EPYC).", "LAK ground state, with core levels and field gradients, in VASP (153 atoms): 924 s on 16 vCPUs (AMD EPYC).", "HSE06 ground state, with core levels and field gradients, in VASP (153 atoms): 2,980 s on 16 vCPUs (Intel Xeon)."]}